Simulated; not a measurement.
{"formula": "Fe2O2(TeO3)", "space_group": "P2_1/c", "property": "lattice thermal conductivity", "of": {"temperature_K": 300}, "method": {"name": "the phonons' Boltzmann equation with three-phonon, four-phonon and isotope scattering but none by spins, and wave-like tunnelling between branches, on forces from r²SCAN+U", "program": "The DFT code, phono3py 4.13 and FourPhonon 1.3, with our own scripts for the force constants", "known_error": "In our test of r²SCAN near 300 K on 44 crystals that are bonded in three dimensions, it lay typically 13% above single crystals' measured values and 50% above polycrystals', and one in ten was off by a factor of 2. None of those was a metal or a magnet, or held hydrogen."}, "notes": ["The crystal is taken as perfectly ordered, and any mixing of its elements on one kind of site, as in a solid solution, would usually lower the conductivity, and greatly if their masses differ widely.", "The conductivity is a mean over directions, for the perfect lattice as it is at 0 K, whether or not that survives to this temperature.", "The force constants were fitted to the forces in 70 randomly displaced supercells, with Born charges found by perturbation theory with PBEsol+U, on the crystal as relaxed in that, with a U of 3.5 eV on Fe.", "The forces are those of the antiferromagnetic state that was calculated, at 0 K. Heat that the spins carry is left out, and so is their scattering of phonons. That scattering would lower the lattice's part, above all where the spins are disordered. In our test at 300 K, MnF₂, MnO and MnTe, and NiO and Fe₂O₃ with a U, came out at 0.7 to 1.4 times their measured conductivities, but Cr₂O₃ at 3.4 times.", "The strongest bonds set the cubic forces' share, which says little of a loosely held atom.", "The carriers' medians are weighted by the heat that each mode carries, and that of the free path needn't be the product of the other two. These medians follow whichever modes still carry the heat, so more scattering can raise them.", "Branches are counted from the lowest at each wavevector.", "The phonons' mesh has 135 wavevectors, and a listed mode's share of the heat is that of all its equivalent wavevectors together. The modes nearest Γ also stand for the longer waves that the mesh misses, so their shares, and those of the lowest frequencies, depend on the mesh.", "Tunnelling between branches is in the conductivity, and is left out of the shares of the heat and of the medians.", "An element's sites are numbered in the order in which the structure lists them.", "The heat capacity and the diffusivity too are the vibrations' alone.", "Wavevectors q are in the reciprocal axes of the conventional cell.", "The values leave out spin–orbit coupling.", "The remaining notes are on the crystal's structure and ground state.", "In our tests on oxides, the gap in r²SCAN with a U missed measured ones by 0.5 eV on average, and was about as often too wide as too narrow.", "r²SCAN+U can choose the wrong magnetic order, or give one to a crystal that really has none."], "values": {"conductivity_W_per_m_K": 4.5, "conductivity_by_axis_W_per_m_K": {"a": 4.6, "b": 4.5, "c": 4.2}, "isotopically_pure_conductivity_W_per_m_K": 4.5, "conductivity_in_100_nm_grains_W_per_m_K": 2.9, "conductivity_by_axis_within_one_100_nm_grain_W_per_m_K": {"a": 2.9, "b": 3.0, "c": 2.9}, "frequency_below_which_heat_is_carried_in_100_nm_grains_cm-1": {"50%": 61, "90%": 231}, "percent_of_heat_by_the_lowest_three_branches_in_100_nm_grains": 69, "lattice_thermal_diffusivity_mm2_per_s": 1.8, "isochoric_heat_capacity_MJ_per_m3_K": 2.54, "heat_carriers": {"median_free_path_nm": 59, "median_speed_km_per_s": 2.8, "median_lifetime_ps": 19, "percent_of_heat_capacity_that_carries_half_the_heat": 0.48}, "frequency_below_which_heat_is_carried_cm-1": {"50%": 52, "90%": 144}, "percent_of_heat_by_frequency_cm-1": {"0 to 50": 46, "50 to 100": 40, "100 to 150": 4, "150 to 200": 3, "200 to 250": 2, "250 to 300": 1, "over 300": 4}, "percent_of_heat_by_branch": {"1": 28, "2": 34, "3": 18, "4": 3, "5": 3, "6": 1, "7 to 96": 14}, "modes_that_carry_the_most_heat": [{"branch": 2, "at": "q = (1/5, 0, 0)", "equivalent_wavevectors": 2, "frequency_cm-1": 29, "speed_km_per_s": 3.1, "lifetime_ps": 74, "percent_of_heat": 5.0}, {"branch": 2, "at": "q = (0, 1/9, 1/3)", "equivalent_wavevectors": 4, "frequency_cm-1": 44, "speed_km_per_s": 3.1, "lifetime_ps": 38, "percent_of_heat": 4.7}, {"branch": 3, "at": "q = (0, 1/9, 0)", "equivalent_wavevectors": 2, "frequency_cm-1": 40, "speed_km_per_s": 5.1, "lifetime_ps": 31, "percent_of_heat": 4.4}, {"branch": 3, "at": "q = (1/5, 0, 0)", "equivalent_wavevectors": 2, "frequency_cm-1": 53, "speed_km_per_s": 5.6, "lifetime_ps": 19, "percent_of_heat": 4.0}, {"branch": 1, "at": "q = (1/5, 1/9, 0)", "equivalent_wavevectors": 4, "frequency_cm-1": 38, "speed_km_per_s": 3.1, "lifetime_ps": 31, "percent_of_heat": 3.4}, {"branch": 3, "at": "q = (1/5, 1/9, 0)", "equivalent_wavevectors": 4, "frequency_cm-1": 62, "speed_km_per_s": 4.7, "lifetime_ps": 13, "percent_of_heat": 3.2}, {"branch": 2, "at": "q = (1/5, 1/9, 0)", "equivalent_wavevectors": 4, "frequency_cm-1": 39, "speed_km_per_s": 3.2, "lifetime_ps": 25, "percent_of_heat": 3.0}, {"branch": 2, "at": "q = (0, 1/9, 0)", "equivalent_wavevectors": 2, "frequency_cm-1": 27, "speed_km_per_s": 3.5, "lifetime_ps": 45, "percent_of_heat": 3.0}], "heat_capacity_weighted_anharmonic_linewidth_percent_of_frequency": 2.2, "cubic_forces_at_classical_thermal_displacements_percent_of_harmonic": 16, "four_phonon_percent_of_heat_carrying_phonons_scattering": 4, "tunnelling_percent_of_conductivity": 12}, "structure": {"cell": {"a": 7.699, "b": 4.955, "c": 10.878, "beta": 103.07}, "sites": [["Fe", "4e", 0.0322, 0.0634, 0.3675], ["Fe", "4e", 0.1838, 0.04, 0.0928], ["Te", "4e", 0.3582, 0.5513, 0.3359], ["O", "4e", 0.0519, 0.7505, 0.4847], ["O", "4e", 0.0945, 0.625, 0.7308], ["O", "4e", 0.2321, 0.1056, 0.6851], ["O", "4e", 0.2594, 0.2078, 0.9362], ["O", "4e", 0.4233, 0.6293, 0.6576]], "relaxed_in": "r²SCAN+U (U = 2.5 eV on Fe)", "starting_structure": "a calculated one from the Materials Project"}, "ground_state": {"method": "r²SCAN+U", "program": "dft", "energy_above_hull_meV_per_atom": 1, "magnetic_order": "antiferromagnetic"}, "notes_on_the_results": {"notes": ["The conductivity would be 4% higher without four-phonon scattering, and unchanged in the relaxation-time approximation.", "Our own correction for the longest sound waves, which phono3py's mesh samples poorly, gives 19% of the conductivity.", "The grains' walls are taken to scatter every phonon. The conductivity in grains includes 0.51 W/(m K) of tunnelling, which was calculated again with the walls' scattering added to the modes' widths. The values by axis within one grain include tunnelling.", "Tunnelling isn't calculated again for the mean values without four-phonon scattering and with one isotope of each element, but is held at 0.51 W/(m K).", "By the fitted force constants, the lowest optical mode at Γ is 82 cm⁻¹, moving the atoms mostly along b, with 75% of its kinetic energy on Te and 17% on O; and the lowest mode of the waves that double the cell, at q = (1/2, 0, 0), is 49 cm⁻¹, moving the atoms mostly along b, with 43% of its kinetic energy on Fe (22% on Fe1 and 21% on Fe2), 33% on Te and 25% on O. A mode can be low because its atoms are heavy, so these shares needn't show which atom is held most loosely.", "A separate calculation of its harmonic spectrum, by frozen waves, found no imaginary mode at its own wavevectors."]}, "run_times": {"this_property": ["Drawing of randomly displaced supercells: 5 s on 4 vCPUs (AMD EPYC).", "r²SCAN+U single point, 74 runs (spin-polarised): from 15 s (96 atoms, 2 k-points) to 2.1 min (160 atoms, 6 k-points) on 16 vCPUs (AMD EPYC), summing to 52 min.", "PBEsol+U single point (32 atoms, 24 k-points, spin-polarised): 61 s on 4 vCPUs (AMD EPYC).", "PBEsol+U single point (32 atoms, 96 k-points, spin-polarised): 42 s on 16 vCPUs (AMD EPYC).", "PBEsol+U relaxation (32 atoms, 24 k-points, spin-polarised, 6 steps): 33 s on 16 vCPUs (AMD EPYC).", "PBEsol+U single point with band energies, 4 runs (32 atoms, 96 k-points, spin-polarised): from 60 s (bands at 10 k-points) to 99 s (bands at 80 k-points) on 16 vCPUs (AMD EPYC), summing to 5.2 min.", "PBEsol+U DFPT permittivity and Born charges with their ground state (32 atoms, 36 k-points, further k-points of its own for the field's response, spin-polarised): 2.1 min on 16 vCPUs (AMD EPYC).", "phono3py and FourPhonon, phonon Boltzmann transport with three-phonon scattering and randomly sampled four-phonon processes, after a fit of force constants to given forces (32 atoms, 135 three-phonon q-points): 11 min on 16 vCPUs (AMD EPYC).", "Together these used 19 vCPU-hours."]}}